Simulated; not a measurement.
{"series": "Reduction of V(V) with 5 × L, at a net charge of 0, to V(IV), with no proton", "what_changes": "the ligand L", "about": "These values are gathered from the members' own records, and the series may have further members that aren't given here. A pair of members is compared in the methods that have both. The methods disagree on it if two put it in opposite orders, each by more than any stated margin, and it's otherwise too close to tell if one is within that margin. Signs are counted likewise. A percentage is null where the mean size is within the margin. Agreement between methods doesn't show that they're right.", "quantities": [{"quantity": "standard potential against the hydrogen electrode, in V, with no outer waters", "methods_and_checks": ["Single points in def2-TZVPD and SMD water, with any CCSD(T) in a local approximation (DLPNO) and near its basis limit, on B3LYP-D4's structures and vibrations of the lowest forms that a learned potential proposed, at 25 °C. Each species' form was chosen by ωB97M-V, allowing for outer waters, and so needn't be its lowest without them, or in another method. Against 76 potentials that were measured, or follow from measured constants, ωB97M-V's values with no outer waters were 0.47 V off on average (83% of their mean size), with a mean error of +0.43. The other methods' average misses were: PBE0-D3(BJ) 0.36, r²SCAN-D4 0.27, LC-ωPBE-D3(BJ) 0.44, CCSD(T) 0.29 (on 12). Between like-charged cases that differ only in the ion or the ligand, the 104 changes were off by 29% of their measured mean size, and 99% of the 83 of 0.2 V or more had the right sign. Within one oxidation state, the 46 changes were off by 18% of their measured mean size, and 100% of the 35 of 0.2 V or more had the right sign. The check of ωB97M-V, whose marks were 0.3 V, 50% and 85%, was missed."], "members": [{"member": "chloride", "note": "[VCl₅(H₂O)] + e⁻ ⇌ [VCl₅(H₂O)]⁻. Its record lists a doubt.", "ωB97M-V": 2.89, "PBE0-D3(BJ)": 2.35, "r²SCAN-D4": 1.73, "LC-ωPBE-D3(BJ)": 2.89}, {"member": "fluoride", "note": "[VF₅(H₂O)] + e⁻ ⇌ [VF₅(H₂O)]⁻.", "ωB97M-V": 2.61, "PBE0-D3(BJ)": 2.2, "r²SCAN-D4": 1.43, "LC-ωPBE-D3(BJ)": 2.43}], "agreement": {"margin": 0.05, "all methods": {"on_each_member's_sign": {"agree": 2, "disagree": 0}, "on_each_pair's_order": {"agree": 1, "disagree": 0}}, "PBE0-D3(BJ) against ωB97M-V": {"on_each_member's_sign": {"agree": 2, "disagree": 0}, "on_each_pair's_order": {"agree": 1, "disagree": 0}, "mean_difference": -0.475, "mean_absolute_difference_as_percent_of_the_mean_size": 17.3, "mean_absolute_difference_in_changes_between_members_as_percent_of_their_mean_size": 46.4}, "r²SCAN-D4 against ωB97M-V": {"on_each_member's_sign": {"agree": 2, "disagree": 0}, "on_each_pair's_order": {"agree": 1, "disagree": 0}, "mean_difference": -1.17, "mean_absolute_difference_as_percent_of_the_mean_size": 42.5, "mean_absolute_difference_in_changes_between_members_as_percent_of_their_mean_size": 7.1}, "LC-ωPBE-D3(BJ) against ωB97M-V": {"on_each_member's_sign": {"agree": 2, "disagree": 0}, "on_each_pair's_order": {"agree": 1, "disagree": 0}, "mean_difference": -0.09, "mean_absolute_difference_as_percent_of_the_mean_size": 3.3, "mean_absolute_difference_in_changes_between_members_as_percent_of_their_mean_size": 64.3}}}]}